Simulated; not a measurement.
{"formula": "Cs6HCl2F3", "space_group": "C2/m", "property": "band gap", "method": {"name": "HSE06, without phonons or spin–orbit coupling, but for the values that name the coupling", "program": "dft"}, "notes": ["Coordinates of k are in the reciprocal axes of the conventional cell."], "values": {"band_gap_eV": 4.46, "gap_type": "indirect", "valence_top_at": "zone-boundary point k = (0.5, 0.5, −0.5)", "conduction_bottom_at": "zone-boundary point k = (1, 0, 0)", "least_direct_gap_eV": 4.51, "least_direct_gap_at": "zone-boundary point k = (0.5, 0.5, 0)", "band_gap_with_spin_orbit_eV": 4.46}, "structure": {"cell": {"a": 19.649, "b": 4.43, "c": 9.062, "beta": 104.81}, "sites": [["Cs", "4i", 0.1558, 0, 0.6088], ["Cs", "4i", 0.171, 0, 0.0584], ["Cs", "4i", 0.4914, 0, 0.2548], ["H", "2a", 0, 0, 0], ["Cl", "4i", 0.3325, 0, 0.6645], ["F", "2c", 0, 0, 0.5], ["F", "4i", 0.3329, 0, 0.162]], "relaxed_in": "r²SCAN+rVV10", "starting_structure": "a calculated one from the Alexandria database"}, "ground_state": {"method": "r²SCAN+rVV10", "program": "dft", "energy_above_hull_meV_per_atom": 39, "band_gap_eV": 3.63, "magnetic_order": "none"}, "notes_on_the_results": {"notes": ["Spin–orbit coupling doesn't change the gap in r²SCAN on this structure, and so is taken not to change HSE06's."], "on_the_method": {"known_error": "In our tests on ten ionic halides to which it gave 4 to 6 eV, HSE06 was 1.1 to 2.6 eV narrower than the measured band gap."}}, "run_times": {"this_property": ["HSE06 single point with band energies (12 atoms, 15 k-points, bands at 6 k-points): 23 s on 16 vCPUs (Intel Xeon).", "r²SCAN single point, 2 runs (12 atoms): 11 s (24 k-points) and 27 s (108 k-points) on 4 vCPUs (Intel Xeon).", "r²SCAN single point with band energies, 2 runs (12 atoms, 24 k-points): 9 s (bands at 66 k-points) and 11 s (bands at 51 k-points) on 16 vCPUs (Intel Xeon).", "r²SCAN+SOC single point with band energies (12 atoms, 24 k-points, with a search for the band edges over many further k-points): 19 s on 16 vCPUs (Intel Xeon).", "Together these used 19 vCPU-minutes.", "Of these, the runs added for a study of the band edges with spin–orbit coupling (methods run: r²SCAN, r²SCAN+SOC) used 13 vCPU-minutes.", "A calculation may also rest on runs that weren't added for it."]}}